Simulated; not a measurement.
{"formula": "Sc2MgPt", "space_group": "P4/mmm", "property": "relaxed structure and formation energy", "method": {"name": "r²SCAN", "program": "dft", "known_error": "On alloys and other crystals with few anions or none in our tests, it missed measured formation enthalpies by 0.05 eV per atom and volumes by 1.5% on average. Its competing phases and elements may have used any of our builds. Put on one zero, their energies agreed within 0.13 meV per atom in nine of ten, but about one magnetic run in fifty ended in another state."}, "notes": ["A learned potential took the relaxation's first steps, and DFT finished it. No distortion of lower symmetry was looked for, except any that an order of spins or orbitals brings, so the crystal may be unstable against one.", "The values with spin–orbit coupling rest on a further run, with no atom moved. All the others leave it out.", "The hull is built from a list of measured and predicted phases of these elements, in the same method. Most of those were relaxed by a learned potential and then loosely by DFT, which in a few left the potential's cell as it was.", "In our tests the cohesive energies of 22 transition metals missed by 0.4 eV per atom on average, and a compound carries its elements' errors in proportion.", "The states at the Fermi level are averaged over about 0.1 eV.", "The formation energy is relative to hcp Sc (ferromagnetic in r²SCAN, unlike the real metal; the moments lower that metal by about 40 meV per Sc atom), hcp Mg and fcc Pt."], "structure": {"cell": {"a": 3.404, "c": 6.973}, "sites": [["Sc", "2g", 0, 0, 0.2817], ["Mg", "1c", 0.5, 0.5, 0], ["Pt", "1d", 0.5, 0.5, 0.5]], "relaxed_in": "r²SCAN", "before_relaxation": {"source": "a calculated one from the Alexandria database", "space_group": "P4/mmm", "cell": {"a": 3.41, "c": 6.996}, "sites": [["Sc", "2g", 0, 0, 0.2803], ["Mg", "1c", 0.5, 0.5, 0], ["Pt", "1d", 0.5, 0.5, 0.5]]}}, "values": {"formation_energy_eV_per_atom": -0.707, "energy_above_hull_meV_per_atom": 79, "cohesive_energy_eV_per_atom": 4.57, "band_gap_eV": 0.0, "states_at_fermi_level_per_eV_per_atom": 0.54, "unenhanced_sommerfeld_coefficient_mJ_per_K2_per_mol_of_atoms": 1.28, "density_g_per_cm3": 6.36, "volume_Å3_per_atom": 20.2, "magnetic_order": "none", "formation_energy_with_spin_orbit_eV_per_atom": -0.697, "band_gap_with_spin_orbit_eV": 0.0, "states_at_fermi_level_with_spin_orbit_per_eV_per_atom": 0.56, "dimensions_of_bonding": 3, "is_polar": false, "nearest_neighbours_Å": {"Sc–Pt": 2.85, "Sc–Mg": 3.11}, "neighbours": {"Sc": "4 Pt at 2.85 Å, 5 Sc (1 at 3.04 and 4 at 3.40 Å) and 4 Mg at 3.11 Å", "Mg": "8 Sc at 3.11 Å, 4 Mg at 3.40 Å and 2 Pt at 3.49 Å", "Pt": "8 Sc at 2.85 Å, 4 Pt at 3.40 Å and 2 Mg at 3.49 Å"}, "lowest_mixture_of_other_formulas": [{"formula": "Sc2Pt", "space_group": "Pnma", "share_of_atoms": 0.75, "formation_energy_eV_per_atom": -1.047, "structure_is_from": "the Materials Project"}, {"formula": "Mg", "share_of_atoms": 0.25}], "energy_above_that_mixture_meV_per_atom": 79}, "notes_on_the_results": {"notes": ["Another structure of this formula, one built by analogy with a form of Sc₂PtZn, in space group Fm-3m, lies 6 meV per atom above the crystal.", "No lower state came from starting with parallel or opposed spins."]}, "run_times": {"relaxation_and_ground_state": ["The learned potential PET-MAD, first guess at the structure, which DFT may not use (4 atoms): 10 s on 4 vCPUs (Intel Xeon).", "r²SCAN single point, 11 runs: from 5 s (4 atoms, 384 k-points, light settings) to 14 s (8 atoms, 200 k-points, spin-polarised, light settings) on 4 vCPUs (AMD EPYC), summing to 1.7 min.", "r²SCAN relaxation (4 atoms, 486 k-points, 4 steps): 11 s on 4 vCPUs (AMD EPYC).", "r²SCAN relaxation (4 atoms, 2,700 k-points, 5 steps): 14 s on 16 vCPUs (AMD EPYC).", "r²SCAN single point with band energies (4 atoms, 512 k-points, bands at 256 k-points): 10 s on 4 vCPUs (AMD EPYC).", "r²SCAN single point with density of states (4 atoms, 1,728 k-points): 18 s on 4 vCPUs (AMD EPYC).", "r²SCAN+SOC single point with density of states (4 atoms, 1,728 k-points): 16 s on 16 vCPUs (Intel Xeon).", "Together these used 18 vCPU-minutes."]}}